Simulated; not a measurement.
{"formula": "Hf3Zr3ZnSb2", "space_group": "P-62m", "property": "electric field gradients and quadrupole couplings", "method": {"name": "r²SCAN", "program": "dft", "known_error": "In our tests on 74 crystals, 83 quadrupole couplings of various elements lay typically 10% from the measured ones, and within 25% four times in five, though small ones can be far off."}, "notes": ["The gradients are for atoms at rest. Vzz is the tensor's principal value of largest size. A coupling is the size of eQVzz/h, for the isotope's tabulated quadrupole moment Q (Stone, IAEA, INDC(NDS)-0833, 2021).", "Spin–orbit coupling is left out, which can move the gradients at and beside Hf and Sb. In our tests it moved some heavy elements' by next to nothing, and Bi's in Bi₂Se₃ by over half."], "caution": "Some of these results are doubtful; see the notes after them.", "values": {"sites": {"Hf": {"Vzz_1e21_V_per_m2": 6.04, "asymmetry": 0.93, "isotope": "177Hf", "quadrupole_coupling_size_MHz": 492, "highest_NQR_line_MHz": 95.6}, "Zr": {"Vzz_1e21_V_per_m2": -6.84, "asymmetry": 0.56, "isotope": "91Zr", "quadrupole_coupling_size_MHz": 29.1, "highest_NQR_line_MHz": 8.28}, "Zn": {"Vzz_1e21_V_per_m2": -4.69, "asymmetry": 0.0, "isotope": "67Zn", "quadrupole_coupling_size_MHz": 13.8, "highest_NQR_line_MHz": 4.15}, "Sb": {"Vzz_1e21_V_per_m2": 2.21, "asymmetry": 0.0, "Vzz_axis": "along c", "isotope": "121Sb", "quadrupole_coupling_size_MHz": 29.0, "highest_NQR_line_MHz": 8.71}}}, "structure": {"cell": {"a": 7.617, "c": 3.842}, "sites": [["Hf", "3f", 0.2408, 0, 0], ["Zr", "3g", 0.5963, 0, 0.5], ["Zn", "1b", 0, 0, 0.5], ["Sb", "2c", "1/3", "2/3", 0]], "relaxed_in": "r²SCAN", "starting_structure": "a calculated one from the Open Quantum Materials Database"}, "ground_state": {"method": "r²SCAN", "program": "dft", "energy_above_hull_meV_per_atom": 0, "magnetic_order": "none"}, "notes_on_the_results": {"notes": ["By Löwdin's projections, Sb's p orbital along the axis of Vzz holds 1.23 electrons, and the two across it 1.27 each on average. These counts move charge from anions to cations, so they compare only between sites with like neighbours, and to about 0.03 electron. In our tests an imbalance of under 0.2 electron followed the gradient poorly.", "At Hf, Zr and Zn, a coarser mesh of k-points may change the gradient by up to a quarter, or by 0.04 × 10²¹ V/m² where it is small.", "Where the asymmetry is near 1, Vzz's sign and axis say little."]}, "run_times": {"this_property": ["r²SCAN single point with electric field gradients (9 atoms, 2,541 k-points): 34 s on 16 vCPUs (AMD EPYC).", "r²SCAN single point with electric field gradients (9 atoms, 1,377 k-points): 64 s on 4 vCPUs (AMD EPYC).", "r²SCAN single point (9 atoms, 637 k-points): 53 s on 4 vCPUs (AMD EPYC).", "Together these used 17 vCPU-minutes."]}}